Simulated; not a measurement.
{"formula": "SrAg2In2", "space_group": "C2/m", "property": "plasma frequency and Fermi velocity", "method": {"name": "r²SCAN", "program": "The DFT code and BoltzTraP2 26.3.1", "known_error": "In our tests on 28 metals, its plasma frequencies missed the measured ones by 13% in the median and were mostly too high, most of all in the magnets Fe and FeSn, at 1.7 and 2.6 times the measured."}, "notes": ["BoltzTraP2 interpolated the bands from 1272 irreducible k-points. The sums over the Fermi surface are at 300 K, without spin–orbit coupling. The plasma frequency is Drude's, unscreened. All electrons are taken to have one mean free path λ, which isn't calculated. Correlations that make electrons heavier are left out."], "caution": "The crystal's structure or ground state is in some doubt; see the notes after the results.", "structure": {"cell": {"a": 6.948, "b": 7.108, "c": 6.138, "beta": 121.43}, "sites": [["Sr", "2a", 0, 0, 0], ["Ag", "4h", 0, 0.209, 0.5], ["In", "4i", 0.3967, 0, 0.728]], "relaxed_in": "r²SCAN", "starting_structure": "a calculated one from the Alexandria database"}, "values": {"plasma_frequency_eV": 4.86, "rms_fermi_velocity_1e5_m_per_s": 7.99, "resistivity_times_mean_free_path_1e-16_ohm_m2": 18.1, "lowest_plasma_frequency_eV": 4.6, "highest_plasma_frequency_eV": 5.27, "resistivity_times_mean_free_path_along_best_axis_1e-16_ohm_m2": 16.6, "resistivity_times_mean_free_path_along_worst_axis_1e-16_ohm_m2": 19.5}, "ground_state": {"method": "r²SCAN", "program": "dft", "energy_above_hull_meV_per_atom": 47, "magnetic_order": "none"}, "notes_on_the_results": {"notes": ["The plasma frequency is 5.27 eV at 8° from the normal to the ab plane, 4.67 along b and 4.60 at 8° from a, with a root mean square of 4.86. On their own k-mesh, these sums have 0.37 states per eV and atom at the Fermi level.", "The resistivity times λ is 16.6 × 10⁻¹⁶ Ω m² at 12° from the normal to the ab plane, 18.3 along b and 19.5 at 12° from a, with a harmonic mean of 18.1.", "The remaining notes are on the crystal's structure and ground state.", "Another structure of this formula, one built by analogy with a form of SrAu₂In₂, in space group Pnma, lies 21 meV per atom below the crystal."]}, "run_times": {"this_property": ["r²SCAN single point with band energies (5 atoms, 360 k-points, bands at 172 k-points): 37 s on 4 vCPUs (Intel Xeon).", "r²SCAN single point with band energies, 4 runs (5 atoms, 360 k-points): from 10 s (bands at 462 k-points) to 28 s (bands at 1,272 k-points) on 16 vCPUs, summing to 77 s.", "BoltzTraP2, band interpolation and Boltzmann transport, 3 runs (5 atoms, 4 bands): from 7 s (172 irreducible k-points) to 12 s (1,272 irreducible k-points) on 4 vCPUs (AMD EPYC), summing to 27 s.", "Together these used 25 vCPU-minutes."]}}